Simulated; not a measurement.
{"formula": "C4H4Mo2N2O6", "space_group": "Pbca", "property": "refractive index and optical absorption", "method": {"name": "r²SCAN+rVV10 by independent particles, moved to HSE06's gap, without excitons, local fields, phonons or spin–orbit coupling", "program": "dft", "known_error": "In our tests on 54 crystals with direct gaps over 1.2 eV, it missed the refractive index measured below the gap by 3% on average, while Abbe numbers were about a quarter too high, and absorption near the edge was often only half the measured."}, "notes": ["The onsets share the error of HSE06's gap. In our tests on 25 oxides of early transition metals to which it gave 2 to 4 eV, HSE06 missed the measured gap, mostly an edge of absorption, by 0.4 eV on average, and was usually too wide.", "The remaining notes are on the crystal's structure and ground state.", "The gap in r²SCAN+rVV10 is typically 20 to 30% too narrow, by our tests."], "values": {"refractive_index_at_long_wavelengths": 2.13, "electronic_permittivity": 4.55, "refractive_index_at_589_nm": 2.24, "refractive_index_at_589_nm_by_polarisation": {"along a": 2.3, "along b": 2.19, "along c": 2.22}, "birefringence_at_long_wavelengths": 0.046, "birefringence_at_589_nm": 0.105, "abbe_number": null, "onset_of_direct_absorption_at_1_per_μm_eV": 3.02, "onset_above_band_gap_eV": 0.89, "onset_of_direct_absorption_at_10_per_μm_eV": 3.79, "direct_absorption_at_589_nm_per_μm": 0, "efficiency_of_an_ideal_solar_cell_0.5_μm_thick_by_direct_absorption_percent": 3.5}, "structure": {"cell": {"a": 7.395, "b": 13.914, "c": 7.64}, "sites": [["Mo", "8c", 0.0527, 0.2265, 0.034], ["C", "8c", 0.0905, 0.5518, 0.8813], ["C", "8c", 0.1216, 0.0459, 0.4011], ["O", "8c", 0.0436, 0.2473, 0.2629], ["O", "8c", 0.0556, 0.1049, 0.0187], ["O", "8c", 0.2052, 0.7454, 0.4999], ["N", "8c", 0.0306, 0.0974, 0.5192], ["H", "8c", 0.1633, 0.594, 0.7852], ["H", "8c", 0.2211, 0.0831, 0.3224]], "relaxed_in": "r²SCAN+rVV10", "starting_structure": "a measured one from the Crystallography Open Database"}, "ground_state": {"method": "r²SCAN+rVV10", "program": "dft", "energy_above_hull_meV_per_atom": 180, "magnetic_order": "none"}, "notes_on_the_results": {"notes": ["Every transition is moved up by 0.84 eV, which makes the least direct gap 2.13 eV, as in HSE06. That is also its band gap.", "The transition across r²SCAN+rVV10's least direct gap, at Γ, is forbidden or nearly so: its Kane energy 2|p|²/m is under 0.01 eV. The first transition at that point whose mean Kane energy is 1 eV or more lies 0.97 eV higher.", "Direct absorption that is under 1 per μm, but can still matter in a thick piece, begins at the least direct gap of 2.13 eV.", "Some polarisation reaches 1 per μm at 3.00 eV, and at 4.30 eV all of them do, a spread of 1.30 eV. By axis, it is first reached at 3.00 eV along a, 4.30 eV along b and 3.14 eV along c.", "Up to 9 eV, the mean ε₂, smoothed by 0.1 eV, has a peak of 7.8 at 5.2 eV.", "The mean index rises by 0.0963 from 656 to 486 nm, for an Abbe number of 12.9, which doesn't count, since the crystal absorbs at or near those wavelengths.", "Sunlight (AM1.5G) offers 11.8 mA/cm² above the band gap of 2.13 eV, of which a film 500 nm thick on a mirror, with no reflection at its front, absorbs 2.1. With only the radiative loss of a perfect absorber with that gap, a film's efficiency would be 3.5%."]}, "run_times": {"this_property": ["HSE06 single point with band energies (72 atoms, 18 k-points, bands at 1 k-point): 42 s on 32 vCPUs (AMD EPYC).", "r²SCAN+rVV10 single point with independent-particle optics (72 atoms, 24 k-points, 411 bands, k·p interpolation between the k-points): 2.0 min on 16 vCPUs (AMD EPYC).", "r²SCAN+rVV10 single point with independent-particle optics (72 atoms, 24 k-points, 1 k-point for the optics, 127 empty bands): 41 s on 16 vCPUs (AMD EPYC).", "Together these used 65 vCPU-minutes."]}}